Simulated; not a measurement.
{"formula": "TaNbC", "space_group": "P3m1", "property": "optical response and colour of a metal", "method": {"name": "r²SCAN", "program": "dft", "known_error": "In our tests on 21 metals, its reflectance near 633 nm missed the measured one by 4 percentage points in the median, but by 19 to 28 in copper, TiN and AuAl₂, and in an earlier test by 38 in VN."}, "notes": ["The spectrum is that of independent particles, without local fields or spin–orbit coupling. The free electrons' damping isn't calculated, but taken as 0.1 eV. The transitions between bands are smeared by 0.1 eV, and their lifetimes, which would smooth peaks and dips, are left out.", "A reflectance is a flat surface's at normal incidence, and the colour is that of its mirror reflection in daylight. They and ε are means over polarisations. The film is free-standing and has that mean ε, and the sunlight is AM1.5G. The sphere is far smaller than the wavelength, and a value for a range is a mean over photon energy.", "The lowest plasmon is taken as the first energy at which ε₁ rises through zero with an ε₂ under 2, or under 5 if that zero is sharp. The strongest peak of energy loss can lie far higher. Over 8 eV ε₁ often grazes zero, so the plasmon can be many eV wide, and another zero could have counted. Its energy hasn't been tested against measurement."], "structure": {"cell": {"a": 3.121, "c": 4.964}, "sites": [["Ta", "1a", 0, 0, 0], ["Nb", "1b", "1/3", "2/3", 0.4962], ["C", "1c", "2/3", "1/3", 0.7512]], "relaxed_in": "r²SCAN", "starting_structure": "a calculated one from the Alexandria database"}, "values": {"unscreened_plasma_energy_of_free_electrons_eV": 3.36, "least_unscreened_plasma_energy_over_polarisations_eV": 3.26, "polarisation_of_plasmon_and_onset": "none, as they are those of the mean ε", "lowest_plasmon_eV": 22.21, "interband_onset_eV": null, "reflectance_percent": {"450 nm": 49, "550 nm": 51, "633 nm": 51, "650 nm": 52}, "permittivity_at_633_nm": {"ε1": 5.8, "ε2": 22}, "interband_ε2": {"0.5 eV": 53, "0.75 eV": 47, "1 eV": 37, "1.25 eV": 29, "1.5 eV": 24, "2 eV": 21, "3 eV": 16, "5 eV": 13}, "colour_CIELAB": {"L*": 76, "a*": 0, "b*": 2, "C*": 2}, "sunlight_absorbed_by_an_opaque_piece_percent": 46, "daylight_through_a_10_nm_film_percent": 22, "width_of_hyperbolic_range_eV": 0.0, "absorption_of_a_small_sphere_in_water_um2_per_um3": {"400 to 700 nm": 12, "700 to 1350 nm": 4.9}, "mean_interband_ε2_from_800_to_2500_nm": 37}, "ground_state": {"method": "r²SCAN", "program": "dft", "energy_above_hull_meV_per_atom": 3, "magnetic_order": "none"}, "notes_on_the_results": {"notes": ["The free electrons' plasma energy is 3.36 eV (3.3 across c and 3.5 along c). The mean ε₁ first rises through zero at 0.45 eV, but with an ε₂ of 64 that is too damped to count as a plasmon. The lowest zero that is sharp, or has little loss, is the plasmon at 22.21 eV.", "Up to 8 eV, the mean ε₂ of the transitions between bands has a local peak of 53 at 0.5 eV. It is already over 1 at 0.3 eV, the lowest energy that is looked at, so no onset is given. A clear window, in which it stays under 1 just above the plasmon, is looked for only where the plasmon lies under 5 eV.", "At 633 nm, depending on the polarisation, it reflects 53% across c and 49% along c, a contrast of 3 points by the unrounded values.", "The absorption of a small sphere of it in water has no strong, clear peak between 0.5 and 5 eV, but rises to 40 μm² per μm³ by 5 eV. The sphere's plasmon needs ε₁ near −3.5 and a small ε₂.", "From 4.35 eV to 6.38 eV, ε₁ is negative for one polarisation and positive for another, and that is the widest of several such stretches. But to count as hyperbolic it has to be larger in size than ε₂ in both, and no such range is 0.05 eV wide. Within that stretch it comes nearest at 5.76 eV, where ε is −2.9 + 9.0i across c and 2.4 + 11i along c."]}, "run_times": {"this_property": ["r²SCAN single point with independent-particle optics (3 atoms, 1,728 k-points, 24 empty bands): 4.7 min on 4 vCPUs (AMD EPYC)."]}}